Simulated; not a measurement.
{"formula": "Rb4LaNd3Se8", "space_group": "R-3m", "property": "refractive index and optical absorption", "method": {"name": "r²SCAN+rVV10 by independent particles, moved to HSE06's gap, without excitons, local fields, phonons or spin–orbit coupling", "program": "our DFT code", "known_error": "We have no test with 4f electrons held in the core, and in our tests on 54 other crystals with direct gaps over 1.2 eV, it missed the refractive index measured below the gap by 3% on average."}, "notes": ["The 4f electrons of Nd are held in the core, so every transition from or to them is missing, and the real crystal can absorb light below these onsets. r²SCAN+rVV10 misplaces the f levels of La, so the transitions from or to them are unreliable.", "The onsets share the error of HSE06's gap. In our tests on six semiconductors with 4f electrons in the core, HSE06's gap was narrower than the measured one, mostly an edge of absorption, by 0.35 eV on average and by up to 0.6.", "The remaining notes are on the crystal's structure and ground state.", "Nd is calculated as trivalent, with its 4f electrons held in the core, so their moment and levels are left out. Its PAW file is pslibrary's, regenerated with an added f projector that was set by agreement with VASP.", "The gap in r²SCAN+rVV10 is usually too narrow, but the 4f levels that are left out, above all Pr's and Tb's, can really lie inside a wide gap, and make the real one narrower still."], "structure": {"cell": {"a": 8.722, "c": 23.721}, "sites": [["Rb", "3a", 0, 0, 0], ["Rb", "9e", 0.5, 0, 0], ["La", "3b", 0, 0, 0.5], ["Nd", "9d", 0.5, 0, 0.5], ["Se", "6c", 0, 0, 0.2344], ["Se", "18h", 0.1648, 0.8352, 0.0986]], "relaxed_in": "r²SCAN+rVV10", "starting_structure": "a calculated one from the Alexandria database"}, "values": {"refractive_index_at_long_wavelengths": 2.27, "electronic_permittivity": 5.14, "refractive_index_at_589_nm": 2.43, "refractive_index_at_589_nm_by_polarisation": {"across c": 2.48, "along c": 2.31}, "birefringence_at_long_wavelengths": 0.123, "birefringence_at_589_nm": 0.171, "abbe_number": null, "onset_of_direct_absorption_at_1_per_μm_eV": 3.17, "onset_above_band_gap_eV": 0.44, "onset_of_direct_absorption_at_10_per_μm_eV": 3.33, "direct_absorption_at_589_nm_per_μm": 0, "efficiency_of_an_ideal_solar_cell_0.5_μm_thick_by_direct_absorption_percent": 2.8}, "ground_state": {"method": "r²SCAN+rVV10", "program": "our DFT code", "energy_above_hull_meV_per_atom": 1, "magnetic_order_without_4f_moments": "none"}, "notes_on_the_results": {"notes": ["Every transition is moved up by 0.46 eV, which makes the least direct gap 2.73 eV, as in HSE06. That is also its band gap. The calculated cell is nearly 4 copies of a smaller one, whose bands it folds together, so the least direct gap here may be an indirect gap of that smaller cell.", "The transition across r²SCAN+rVV10's least direct gap, at Γ in this cell's folded zone, is forbidden or nearly so: its Kane energy 2|p|²/m is under 0.01 eV. The first transition at that point whose mean Kane energy is 1 eV or more lies 0.44 eV higher.", "Direct absorption that is under 1 per μm, but can still matter in a thick piece, begins at the least direct gap of 2.73 eV.", "The polarisations' onsets lie close together: their spread, from where one reaches 1 per μm to where all do, is 0.08 eV.", "Up to 10 eV, the mean ε₂, smoothed by 0.1 eV, has peaks of 7.1 at 3.9 eV and 8.4 at 6.6 eV.", "The mean index rises by 0.1487 from 656 to 486 nm, for an Abbe number of 9.6, which doesn't count, since the crystal absorbs at or near those wavelengths.", "Sunlight (AM1.5G) offers 3.7 mA/cm² above the band gap of 2.73 eV, of which a film 500 nm thick on a mirror, with no reflection at its front, absorbs 1.3. With only the radiative loss of a perfect absorber with that gap, a film's efficiency would be 2.8%."]}, "run_times": {"this_property": ["Our DFT code, HSE06 single point with band energies (16 atoms, 25 k-points, bands at 3 k-points): 4.1 min on 16 vCPUs (Intel Xeon).", "Our DFT code, r²SCAN+rVV10 single point with independent-particle optics (16 atoms, 50 k-points, 221 bands, k·p interpolation between the k-points): 2.6 min on 4 vCPUs (Intel Xeon).", "Our DFT code, r²SCAN+rVV10 single point with independent-particle optics (16 atoms, 50 k-points, 1 k-point for the optics, 59 empty bands): 72 s on 4 vCPUs (Intel Xeon).", "Together these used 81 vCPU-minutes."]}}